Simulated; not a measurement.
{"film": "amorphous In–Ga–Zn oxide (In:Ga:Zn = 1:3:6)", "defect": "an oxygen vacancy", "method": "Plane-wave PAW DFT in VASP 6.6.1, with the potentials In_d, Ga_d_GW, Zn, O and H, at 450 eV, in a periodic amorphous cell of about 72 metal atoms, made self-consistent at the one k-point (¼, ¼, ¼). Each run begins with a rough one in PBEsol, which in a charged cell gives a BRMIX warning, as it starts from neutral atoms. Every run is a single point at a structure that r²SCAN relaxed in our DFT code, in a cell that a learned potential had quenched. A defect's structure is a minimum from a search about one site. It needn't be the lowest there, nor its charge the stable one. The cell has one defect for about 100 O, and a uniform background cancels any charge. Its O are matched to the perfect film's by the least movement, which also names any vacant site, and a distance from the defect is from the nearest of that site and its H. r²SCAN and LAK are meta-GGAs, and HSE06 is a screened hybrid. A quadrupole coupling, as NMR sees it, is C_Q = eQV_zz/h, where V_zz is the largest principal value in size of the electric field gradient at the nucleus, with the atoms at rest and no spin. η is that tensor's asymmetry, from 0 to 1, and near 1 the sign of C_Q means little. Q is 2.85783 for ²H, −25.58 for ¹⁷O, 772 for ¹¹⁵In, 107 for ⁷¹Ga and 122 for ⁶⁷Zn, in mb (Pyykkö, Mol. Phys. 116, 1328, 2018), the last good to 8%. The cores are frozen, so their polarisation is left out. The atoms described are any H, any hydroxyl's O, the nearest metal to any H on metal and, where electrons are trapped, the nearby metal or pair of metals whose spheres gain most s electrons in r²SCAN. Beside an H, those must also match the metals that hold the electrons in our DFT code. If that leaves no O or no metal, the most changed one is added, which is that within 4 Å whose 1s level the defect moves most, up or down. In, Ga and Zn count as bonded to O within 2.65, 2.35 and 2.5 Å, and to H within 2.45, 2.2 and 2.25, and H to O within 1.3.", "film's_making": "The film is modelled by 8 cubic, periodic and stoichiometric cells of 154 atoms, with no surface and no hydrogen of their own. A learned potential cooled each from a melt, at 10 K/ps from 1,900 to 700 K, at no pressure. r²SCAN relaxed the cells to zero pressure, though a cube keeps a shear stress of about 1 GPa, and aged them: it put a vacancy (neutral, and +2) or a proton at each O, or a hydride beside each metal atom, relaxed, undid that and relaxed again, and kept any form that was over 0.04 eV lower with no O–O or metal–metal bond. A wider search can still find lower ones. A sputtered or ALD film isn't made so, and its structure may differ.", "known_errors": "Against PySCF's r²SCAN with all electrons in 11 small molecules, the gradients at In, Ga and Zn were on average 10 to 12% too small with the usual potentials, and 2 to 4% with semicore ones, which free the next s and p shells. With either they were about 4% too small at O, and 3% too large at H. In four cells of amorphous InGaZnO₄, semicore potentials raised In's by 10%, Ga's by 9% and Zn's by 4%. No value here is corrected for that. In five defects' cells with the usual potentials, a cutoff of 600 eV or four k-points moved an element's in r²SCAN by under 1% on average. No larger cell was tried, and no second code has repeated a film.", "lab_check": "Against seven measured couplings of Zn, Ga and O in crystalline oxides and hydroxides, r²SCAN's median miss was 20%, which misses our bar of 15%, LAK's 20% and HSE06's 18%. r²SCAN's were 20 to 26% too small at three Ga, 43% at the one Zn, and up to 17% too large at three O. With semicore potentials, which we tried afterwards, its median miss was 18%. We found none at In or H, or in a film.", "series": "Quadrupole couplings: oxygen vacancies in amorphous In–Ga–Zn oxide (In:Ga:Zn = 1:3:6)", "cell": {"name": "cell 7, site 151", "atoms_with_no_defect": "In7 Ga21 Zn42 O84", "side_Å": 12.59, "film's_density_g/cm³": 5.44}, "charge": "0", "metals_about_the_vacant_site_in_the_perfect_film": "InGaZn2", "atoms_within_4_Å_of_the_defect_or_described_below,_by_their_numbers_in_this_cell,_xyz_in_Å": "the vacant site: 0.00 0.00 0.00; O 129: -1.36 -0.64 -0.34; In 4: 0.68 -1.42 -0.37; Ga 12: 1.64 1.01 -0.14; Zn 37: -0.85 0.69 -1.77; Zn 32: -1.56 0.16 1.45; O 89: 0.87 1.94 -1.62; O 143: 1.26 2.05 1.34; O 75: 0.74 -2.66 1.28; O 84: -2.52 1.80 1.01; O 98: 0.51 -2.67 -2.06; O 151: -1.84 -1.57 2.43; O 131: -0.16 -0.01 -3.42; Zn 46: -2.82 -1.98 -0.24; O 96: 3.48 0.75 0.05; O 144: -2.52 1.55 -2.05; O 112: -1.38 1.09 3.21; Zn 55: 0.52 -2.14 3.15; In 6: 1.70 1.05 -3.45; Zn 58: 0.35 3.85 1.03", "nuclei": [{"nucleus": "¹⁷O of atom 129", "is": "the most changed O within 4 Å", "neighbours_(and_how_many_O_each_metal_has)": "Zn at 1.98 Å (4 O), Zn at 1.99 Å (4 O), Zn at 2.01 Å (4 O), In at 2.18 Å (3 O)", "from_the_defect_Å": 1.54, "in_the_perfect_film": "Zn at 1.92 Å (4 O), Zn at 1.99 Å (4 O), Zn at 2.07 Å (5 O), In at 2.14 Å (5 O)", "moved_from_there_Å": 1.29, "in_the_perfect_film_in_r²SCAN": {"C_Q_MHz": 3.29, "η": 0.41}, "C_Q_MHz": {"r²SCAN": 1.85, "LAK": 1.78, "HSE06": 1.84}, "η": {"r²SCAN": 0.91, "LAK": 0.87, "HSE06": 0.98}}, {"nucleus": "¹¹⁵In of atom 4", "is": "a metal with a share of the trapped electrons", "neighbours": "O at 2.06, 2.11 and 2.18 Å; nearest metal Ga at 2.63 Å", "from_the_defect_Å": 1.62, "in_the_perfect_film": "O at 2.06, 2.10, 2.14, 2.14 and 2.18 Å; nearest metal Zn at 3.01 Å", "moved_from_there_Å": 1.31, "s_electrons_gained_in_r²SCAN": 0.17, "in_the_perfect_film_in_r²SCAN": {"C_Q_MHz": 84, "η": 0.98}, "C_Q_MHz": {"r²SCAN": -274, "LAK": -288, "HSE06": -296}, "η": {"r²SCAN": 0.84, "LAK": 0.78, "HSE06": 0.82}}, {"nucleus": "⁷¹Ga of atom 12", "is": "a metal with a share of the trapped electrons", "neighbours": "O at 1.84, 1.87 and 1.90 Å; nearest metal In at 2.63 Å", "from_the_defect_Å": 1.93, "in_the_perfect_film": "O at 1.82, 1.84, 1.85 and 1.86 Å; nearest metal Zn at 2.94 Å", "moved_from_there_Å": 0.27, "s_electrons_gained_in_r²SCAN": 0.07, "in_the_perfect_film_in_r²SCAN": {"C_Q_MHz": 12.0, "η": 0.62}, "C_Q_MHz": {"r²SCAN": 14.7, "LAK": 14.6, "HSE06": 15.2}, "η": {"r²SCAN": 0.66, "LAK": 0.76, "HSE06": 0.65}}], "other_atoms_within_4_Å": {"columns": "the atom (and its neighbours), its distance from the defect in Å, C_Q in MHz in the perfect film in r²SCAN, the same here in r²SCAN, LAK and HSE06, and η here in r²SCAN", "rows": ["Zn 37 (4 O, was 5 O) 2.08 -13.7 -17.8 -17.9 -18.2 0.87", "Zn 32 (4 O) 2.14 22.4 42.9 43.8 43.3 0.09", "O 89 (InGaZn2) 2.67 3.17 -2.08 -1.92 -2.12 0.17", "O 143 (Ga2Zn) 2.75 5.14 5.03 4.67 5.23 0.26", "O 75 (InGaZn) 3.04 4.75 3.94 3.66 4.15 0.11", "O 84 (Ga2Zn) 3.26 4.64 4.14 3.76 4.37 0.78", "O 98 (InGaZn2, was InGaZn) 3.41 4.95 3.57 3.35 3.73 0.55", "O 151 (InZn3) 3.43 2.89 1.97 1.95 2.02 0.17", "O 131 (InGaZn) 3.43 3.36 3.20 2.90 3.32 0.62", "Zn 46 (4 O) 3.46 -25.3 18.6 19.1 19.0 0.79", "O 96 (Ga2Zn) 3.56 5.18 4.16 3.88 4.35 0.24", "O 144 (InGaZn) 3.60 5.07 3.59 3.27 3.80 0.71", "O 112 (GaZn3) 3.66 2.37 2.59 2.35 2.69 0.24", "Zn 55 (4 O) 3.84 18.7 17.0 17.2 17.5 0.57", "In 6 (5 O) 3.99 167 162 160 171 0.78", "Zn 58 (4 O) 4.00 27.5 26.7 27.2 27.0 0.58"]}, "run_times": ["r²SCAN ground state, with core levels and field gradients, in VASP, 2 runs (153 to 154 atoms): 479 to 504 s each on 16 vCPUs (AMD EPYC, Intel Xeon).", "LAK ground state, with core levels and field gradients, in VASP (153 atoms): 583 s on 16 vCPUs (Intel Xeon).", "HSE06 ground state, with core levels and field gradients, in VASP (153 atoms): 3,386 s on 16 vCPUs (AMD EPYC)."]}